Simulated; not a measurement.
{"formula": "ScAl7N8", "space_group": "Cm", "property": "Bader charges", "method": {"name": "r²SCAN, with Bader's analysis of the density", "program": "our DFT code", "known_error": "In our tests on over 100 crystals, our DFT code's and VASP's mean charges of an element differed by 0.01 e in the median, and by about 0.3 e at most, in perchlorates, where our DFT code's match a calculation with all the electrons."}, "notes": ["Sites are numbered by element in the order of the structure's list, and are given only where an element's atoms differ by 0.05 e or more.", "A Bader charge is not an oxidation state: in a salt it's usually smaller, and in an alloy it also counts how the atoms share the space.", "Our own script averages the atoms' charges, and gives any maximum of the density on a bond between two like atoms of a non-metal or metalloid to those atoms.", "The remaining notes are on the crystal's structure and ground state.", "The gap in r²SCAN is typically 20 to 30% too narrow, by our tests."], "structure": {"cell": {"a": 10.037, "b": 6.321, "c": 7.426, "beta": 132.42}, "sites": [["Sc", "2a", 0, 0, 0], ["Al", "2a", 0.0914, 0, 0.6677], ["Al", "2a", 0.5068, 0, 0.0055], ["Al", "2a", 0.5827, 0, 0.6645], ["Al", "4b", 0.2544, 0.253, 0.5017], ["Al", "4b", 0.3413, 0.2476, 0.1728], ["N", "2a", 0.2063, 0, 1.0004], ["N", "2a", 0.2828, 0, 0.6683], ["N", "2a", 0.7004, 0, 0.0034], ["N", "2a", 0.762, 0, 0.6476], ["N", "4b", 0.0329, 0.2643, 0.1804], ["N", "4b", 0.4455, 0.2523, 0.5033]], "relaxed_in": "r²SCAN", "starting_structure": "an ordered model of a disordered alloy, made by putting other elements into a structure from the Materials Project or the Crystallography Open Database and relaxing it with the learned potential PET-OMat"}, "values": {"mean_charges_e": {"Sc": 1.87, "Al": 2.48, "N": -2.41}, "charges_of_unlike_sites_e": {"N1": -2.34, "N2": -2.49, "N3": -2.48, "N4": -2.33, "N5": -2.33, "N6": -2.48}, "mean_basin_volumes_Å3": {"Sc": 9.1, "Al": 3.9, "N": 17.2}}, "ground_state": {"method": "r²SCAN", "program": "our DFT code", "energy_above_hull_meV_per_atom": 84, "magnetic_order": "none"}, "run_times": {"this_property": ["Our DFT code, r²SCAN single point with Bader charges (16 atoms, 245 k-points): 9 s on 16 vCPUs (AMD EPYC)."]}}